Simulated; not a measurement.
{"formula": "RbBi2", "space_group": "Fd-3m", "property": "relaxed structure and ground state", "method": {"name": "vdW-DF2", "program": "VASP 6.6.1", "in_general": "The crystal is relaxed with density functional theory in VASP, a plane-wave PAW code, using vdW-DF2, a nonlocal van der Waals functional, with spin. DFT starts from a learned potential's guess (PET-MAD or PET-OMat) where that lies near the starting structure, and from the starting structure too where the guess goes far. A few collinear magnetic orders are tried wherever a moment survives, and the relaxation keeps the starting symmetry unless such an order lowers it. All this is at 0 K, for perfectly ordered crystals, without zero-point energy, spin–orbit coupling or a Hubbard U. VASP gives the energies, forces and stresses, and our own optimiser moves the atoms and the cell, with the stress corrected for the finite cutoff."}, "values": {"volume_Å3_per_atom": 41.58, "density_g_per_cm3": 6.7, "formation_energy_eV_per_atom": -0.321, "band_gap_eV": 0.0, "magnetic_order": "none"}, "structure": {"origin_choice": 2, "cell": {"a": 9.993}, "sites": [["Rb", "8a", 0.125, 0.125, 0.125], ["Bi", "16d", 0.5, 0.5, 0.5]], "relaxed_in": "vdW-DF2", "starting_structure": "a calculated one from the Materials Project", "before_relaxation": {"space_group": "Fd-3m", "origin_choice": 2, "cell": {"a": 9.603}, "sites": [["Rb", "8a", 0.125, 0.125, 0.125], ["Bi", "16d", 0.5, 0.5, 0.5]]}}, "notes_on_the_results": {"notes": ["Relaxed RbBi₂: space group Fd-3m, 6 atoms in the primitive cell, 41.58 Å³ per atom, 6.70 g/cm³", "Neighbours: Rb has 12 Bi at 4.14 Å and 4 Rb at 4.33 Å. Bi has 6 Bi at 3.53 Å and 6 Rb at 4.14 Å.", "Formation energy: −0.321 eV per atom, from bcc Rb (space group Im-3m) and rhombohedral Bi (space group R-3m).", "The final k-mesh (8×8×8) was chosen by PBEsol single points in another DFT code, our DFT code, as the coarsest of those tried that came within 3 meV per atom and 0.03 GPa of a run with 24,389 points. A metal's energy can swing from one mesh to the next, so the next finer ones needn't come as near.", "Magnetism: no moments survive from a start with parallel spins.", "Band gap (vdW-DF2): none, so it is a metal. The density of states at the Fermi level, averaged over about 0.1 eV, is 0.49 per eV per atom. It comes from the bands on a denser k-mesh, of about 3,000 points, which leaves it uncertain by about 5%."]}, "run_times": {"this_calculation": ["The learned potential PET-OMat, finite-difference Hessian to precondition DFT's relaxation, 2 runs (6 atoms): 8 s each on 4 vCPUs (AMD EPYC).", "Our DFT code, PBEsol single point, 5 runs (6 atoms): from 3 s (7×7×7 k-mesh) to 2.0 min (29×29×29 k-mesh) on 4 vCPUs (Intel Xeon), summing to 2.3 min."]}}